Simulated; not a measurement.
{"formula": "K2Sn2S5", "space_group": "C2/c", "property": "relaxed structure and ground state", "method": {"name": "AM05", "program": "VASP 6.6.1", "in_general": "The crystal is relaxed with density functional theory in VASP, a plane-wave PAW code, using AM05, a GGA functional, with spin. DFT starts from a learned potential's guess (PET-MAD or PET-OMat) where that lies near the starting structure, and from the starting structure too where the guess goes far. A few collinear magnetic orders are tried wherever a moment survives, and the relaxation keeps the starting symmetry unless such an order lowers it. All this is at 0 K, for perfectly ordered crystals, without zero-point energy, spin–orbit coupling, a Hubbard U or long-range dispersion forces. VASP gives the energies, forces and stresses, and our own optimiser moves the atoms and the cell, with the stress corrected for the finite cutoff."}, "structure": {"cell": {"a": 11.118, "b": 7.953, "c": 11.595, "beta": 108.11}, "sites": [["K", "8f", 0.2187, 0.167, 0.3163], ["Sn", "8f", 0.0946, 0.3457, 0.9428], ["S", "4e", 0, 0.8115, 0.25], ["S", "8f", 0.0151, 0.3681, 0.1167], ["S", "8f", 0.1945, 0.0545, 0.0358]], "relaxed_in": "AM05", "starting_structure": "a calculated one from the Materials Project", "before_relaxation": {"space_group": "C2/c", "cell": {"a": 11.124, "b": 7.84, "c": 11.684, "beta": 108.38}, "sites": [["K", "8f", 0.2193, 0.165, 0.3168], ["Sn", "8f", 0.0939, 0.3439, 0.9422], ["S", "4e", 0, 0.8164, 0.25], ["S", "8f", 0.0191, 0.3687, 0.1175], ["S", "8f", 0.1964, 0.0512, 0.0379]]}}, "values": {"volume_Å3_per_atom": 27.07, "density_g_per_cm3": 3.24, "band_gap_eV": 1.5, "least_direct_gap_eV": 1.74, "magnetic_order": "none"}, "notes_on_the_results": {"notes": ["Relaxed K₂Sn₂S₅: space group C2/c, 18 atoms in the primitive cell, 27.07 Å³ per atom, 3.24 g/cm³", "Neighbours: K has 8 S at 3.13 to 3.69 Å [1 more S at 3.99 Å]. Sn has 5 S at 2.41 to 2.65 Å [SnS₅ trigonal bipyramid]. S1 has 2 Sn at 2.49 Å (120° apart) and 4 K (2 at 3.63 and 2 at 3.65 Å). S2 has 2 Sn at 2.45 and 2.57 Å (96° apart) and 3 K (1 at 3.13, 1 at 3.34 and 1 at 3.69 Å). S3 has 2 Sn at 2.41 and 2.65 Å (91° apart) and 3 K (1 at 3.18, 1 at 3.30 and 1 at 3.51 Å). The shortest Sn–Sn distance is 3.63 Å and K–Sn 3.88 Å.", "Elemental S couldn't be calculated in AM05, so there is no formation energy.", "Magnetism: no moments survive from a start with parallel spins.", "Band gap (AM05): 1.50 eV, indirect, from the zone-boundary point k = (1, 0, 0) to Γ. The least direct gap is 1.74 eV, at Γ. Here k is in the reciprocal axes of the conventional cell."]}, "run_times": {"this_calculation": ["VASP, AM05 single point, 2 runs (18 atoms): 61 s (15 k-points, spin-polarised, light settings) and 66 s (48 k-points) on 32 vCPUs (AMD EPYC).", "The learned potential PET-OMat, finite-difference Hessian to precondition DFT's relaxation (18 atoms): 7 s on 4 vCPUs (AMD EPYC).", "VASP, AM05 relaxation (18 atoms, 15 k-points, 3 steps): 2.4 min on 32 vCPUs (AMD EPYC).", "VASP, AM05 single point with band energies (18 atoms, 24 k-points, bands at 88 k-points): 4.5 min on 32 vCPUs (Intel Xeon).", "Together these used 4.8 vCPU-hours."]}}